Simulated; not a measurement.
{"formula": "C10H12N2O3S", "space_group": "P-1", "property": "relaxed structure and formation energy", "method": {"name": "r²SCAN+rVV10", "program": "dft", "known_error": "On molecular and organic crystals with hydrogen in our tests, none with a Hubbard U, it put 14 formation energies 0.1 eV per atom below their measured enthalpies, and made volumes 5% too small, on average. Its competing phases and elements may have used any of our builds. Put on one zero, their energies agreed within 0.13 meV per atom in nine of ten, but about one magnetic run in fifty ended in another state."}, "notes": ["The hull is built from a list of measured and predicted phases of these elements, in the same method. Most of those were relaxed by a learned potential and then loosely by DFT, which in a few left the potential's cell as it was.", "The formation energy leaves out zero-point energy, which matters with so much hydrogen, and in our tests those of compounds rich in N–H bonds lay 0.06 to 0.19 eV per atom below their measured enthalpies.", "The cohesive energy is relative to free atoms, and not to free molecules.", "An organic compound can lie far above the hull and still keep, since its bonds change only over high barriers.", "The groups are judged by their atoms' distances, and leave out bonds to metals.", "A label such as C1 counts that element's sites, in the structure's order.", "The formation energy is relative to graphite, H₂ molecules, O₂ molecules, N₂ molecules and orthorhombic S₈.", "Our list of phases has no other structure of this formula, so none was compared.", "In a crystal of molecules, the gap in r²SCAN+rVV10 was typically 35 to 45% narrower than by G₀W₀ in our tests."], "values": {"formation_energy_eV_per_atom": -0.132, "energy_above_hull_meV_per_atom": 331, "cohesive_energy_eV_per_atom": 4.64, "band_gap_eV": 2.44, "gap_is_direct": false, "least_direct_gap_eV": 2.51, "density_g_per_cm3": 1.52, "volume_Å3_per_atom": 9.39, "magnetic_order": "none", "covalent_groups_of_non_metals_per_formula_unit": {"C10H12N2O3S": 1}, "dimensions_of_bonding": 0, "is_polar": false, "nearest_neighbours_Å": {"H–N": 1.02, "C–H": 1.08, "O–N": 1.25, "C–N": 1.34, "C–O": 1.36, "C–C": 1.38, "C–S": 1.74}, "neighbours": {"C1": "1 O at 1.36 Å and 2 C at 1.40 Å", "C2, C3, C5 and C9": "1 H at 1.08 Å and 2 C at 1.38 to 1.40 Å (C–C–C 119 to 120°)", "C4": "3 H (2 at 1.09 and 1 at 1.10 Å) and 1 O at 1.43 Å", "C6": "3 H at 1.09 Å and 1 S at 1.79 Å", "C7": "2 C at 1.39 Å and 1 N at 1.42 Å", "C8": "1 H at 1.08 Å, 1 N at 1.37 Å and 1 C at 1.40 Å (N–C–C 124°)", "C10": "1 N at 1.34 Å, 1 C at 1.40 Å (N–C–C 122°) and 1 S at 1.74 Å", "H1, H2, H3, H4, H5, H6, H7, H8, H9, H10 and H12": "1 C at 1.08 to 1.10 Å", "H11": "1 N at 1.02 Å, facing 1 O at 1.81 Å (N–H···O 134°)", "O1 and O3": "1 N at 1.25 to 1.27 Å", "O2": "2 C at 1.36 and 1.43 Å (117° apart)", "N1": "2 O at 1.25 and 1.27 Å and 1 C at 1.37 Å", "N2": "1 H at 1.02 Å and 2 C at 1.34 and 1.42 Å (C–N–C 127°)", "S": "2 C at 1.74 and 1.79 Å (102° apart)"}, "lowest_mixture_of_other_formulas": [{"formula": "C", "share_of_atoms": 0.345}, {"formula": "(NH4)2S", "space_group": "Fm-3m", "share_of_atoms": 0.229, "formation_energy_eV_per_atom": -0.377, "structure_is_from": "OQMD"}, {"formula": "(NH4)2CO3·H2O", "space_group": "Pnma", "share_of_atoms": 0.202, "formation_energy_eV_per_atom": -0.855, "structure_is_from": "OQMD"}, {"formula": "H2O", "space_group": "R-3", "share_of_atoms": 0.179, "formation_energy_eV_per_atom": -1.067, "structure_is_from": "the Materials Project"}, {"formula": "(NH4)2S5", "space_group": "P2_1/c", "share_of_atoms": 0.045, "formation_energy_eV_per_atom": -0.3, "structure_is_from": "the Materials Project"}], "energy_above_that_mixture_meV_per_atom": 331}, "structure": {"cell": {"a": 6.652, "b": 7.97, "c": 9.947, "alpha": 89.13, "beta": 89.12, "gamma": 85.91}, "sites": [["C", "2i", -0.0089, 0.2467, 0.0149], ["C", "2i", 0.0671, 0.6513, 0.0952], ["C", "2i", 0.0766, 0.4094, 0.8191], ["C", "2i", 0.1086, 0.9043, 0.7907], ["C", "2i", 0.1951, 0.2056, 0.0384], ["C", "2i", 0.2325, 0.904, 0.4418], ["C", "2i", 0.2807, 0.3701, 0.8427], ["C", "2i", 0.3004, 0.546, 0.3984], ["C", "2i", 0.3395, 0.2689, 0.9525], ["C", "2i", 0.4364, 0.6326, 0.3202], ["H", "2i", 0.02, 0.0194, 0.8193], ["H", "2i", 0.0237, 0.8339, 0.7198], ["H", "2i", 0.0335, 0.4899, 0.734], ["H", "2i", 0.0865, 0.8661, 0.4101], ["H", "2i", 0.2256, 0.6161, 0.1087], ["H", "2i", 0.1799, 0.6081, 0.4562], ["H", "2i", 0.2443, 0.1289, 0.124], ["H", "2i", 0.2505, 0.937, 0.7453], ["H", "2i", 0.229, 0.0406, 0.4487], ["H", "2i", 0.2749, 0.8462, 0.5379], ["H", "2i", 0.4182, 0.5746, 0.7486], ["H", "2i", 0.4979, 0.2404, 0.9735], ["O", "2i", 0.1523, 0.3123, 0.4629], ["O", "2i", 0.1618, 0.8033, 0.9059], ["O", "2i", 0.4268, 0.2803, 0.3395], ["N", "2i", 0.2947, 0.3747, 0.4], ["N", "2i", 0.4228, 0.4463, 0.758], ["S", "2i", 0.4254, 0.8514, 0.3184]], "relaxed_in": "r²SCAN+rVV10", "before_relaxation": {"source": "a measured one from the Crystallography Open Database", "space_group": "P-1", "cell": {"a": 6.791, "b": 8.114, "c": 10.311, "alpha": 88.04, "beta": 86.4, "gamma": 84.87}, "sites": [["C", "2i", 0.0006, 0.2489, 0.013], ["C", "2i", 0.0509, 0.6619, 0.0982], ["C", "2i", 0.0926, 0.4008, 0.8189], ["C", "2i", 0.1121, 0.8975, 0.7963], ["C", "2i", 0.1966, 0.2208, 0.0413], ["C", "2i", 0.2508, 0.896, 0.4449], ["C", "2i", 0.2888, 0.3758, 0.8479], ["C", "2i", 0.2975, 0.5409, 0.3949], ["C", "2i", 0.3407, 0.2867, 0.9585], ["C", "2i", 0.4333, 0.6231, 0.317], ["H", "2i", 0.0235, 0.002, 0.8178], ["H", "2i", 0.0378, 0.8316, 0.7365], ["H", "2i", 0.0551, 0.4655, 0.7363], ["H", "2i", 0.1183, 0.8601, 0.4252], ["H", "2i", 0.1959, 0.6436, 0.1186], ["H", "2i", 0.2007, 0.6089, 0.4552], ["H", "2i", 0.2349, 0.1518, 0.1223], ["H", "2i", 0.2349, 0.9305, 0.7478], ["H", "2i", 0.2378, 0.0193, 0.4548], ["H", "2i", 0.2896, 0.8421, 0.5303], ["H", "2i", 0.4334, 0.577, 0.7699], ["H", "2i", 0.4861, 0.2704, 0.9793], ["O", "2i", 0.1494, 0.313, 0.4596], ["O", "2i", 0.1549, 0.804, 0.9112], ["O", "2i", 0.4124, 0.2807, 0.3293], ["N", "2i", 0.2876, 0.3736, 0.3944], ["N", "2i", 0.4332, 0.4535, 0.7654], ["S", "2i", 0.433, 0.8381, 0.3181]]}}, "measured": ["Measured at 293 K: a = 6.791 Å, b = 8.114 Å, c = 10.311 Å, α = 88.04°, β = 86.40° and γ = 84.87° (Cousson and Coustard, Zeitschrift für Kristallographie - New Crystal Structures 214, 467, 1999; COD 8101557). The relaxed volume is 6.8% smaller. In the measured cell, the relaxed fractional coordinates put every atom but H within 0.16 Å of its measured place, and every H within 0.31 Å. A measured place of H is often rough, above all where it was found with X-rays, which hardly see H and put it too near the atom that it is bonded to."], "notes_on_the_results": {"notes": ["DFT reaches this structure both by itself and after a learned potential has taken the relaxation's first steps. No distortion of lower symmetry was looked for, except any that an order of spins or orbitals brings, so the crystal may be unstable against one.", "Its volume ends 7% smaller than in the measured structure from which it began. The calculation leaves out thermal and zero-point expansion.", "The strongest bonds, judged by their lengths, form separate C₁₀H₁₂O₃N₂S groups, and the shortest contact between those is H–O at 2.20 Å. Between atoms other than H it is C–C at 3.22 Å.", "No moments survive from a start with parallel spins.", "The band gap is indirect, from Γ to a point near k = (0.13, 0.47, 0.22). The least direct gap lies at a point near k = (0.3, −0.46, 0.33). Here k is in the reciprocal axes of the conventional cell."]}, "run_times": {"relaxation_and_ground_state": ["The learned potential PET-MAD, first guess at the structure, which DFT may not use (56 atoms): 41 s on 4 vCPUs (AMD EPYC).", "r²SCAN+rVV10 single point, 2 runs (56 atoms, 18 k-points, spin-polarised): 21 to 27 s each on 16 vCPUs (Intel Xeon).", "r²SCAN+rVV10 relaxation, 4 runs (56 atoms): from 18 s (24 k-points, 2 steps) to 2.0 min (18 k-points, 16 steps) on 16 vCPUs (Intel Xeon), summing to 3.2 min.", "r²SCAN+rVV10 single point with band energies, 3 runs (56 atoms, 24 k-points): from 12 s (bands at 15 k-points) to 35 s (bands at 107 k-points) on 16 vCPUs (Intel Xeon), summing to 76 s.", "Together these used 87 vCPU-minutes."]}}